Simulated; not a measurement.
{"formula": "SrPuO3", "space_group": "Imma", "property": "relaxed structure and formation energy", "method": {"name": "r²SCAN", "program": "dft", "known_error": "On compounds of Pa to Cm in our tests, with or without rVV10, it missed over 50 measured formation enthalpies by 0.07 to 0.08 eV per atom and 147 volumes by 2.2% on average."}, "notes": ["A learned potential took the relaxation's first steps, and DFT finished it. No distortion of lower symmetry was looked for, except any that an order of spins or orbitals brings, so the crystal may be unstable against one.", "The values with spin–orbit coupling rest on a further run, with no atom moved and the spins started along c. All the others leave it out. With Pa to Cm we haven't tested the coupling's effect on the formation energy against measurement, and it can differ much between functionals and between programs.", "The hull is built from a list of measured and predicted phases of these elements, in the same method. Most of those were relaxed by a learned potential and then loosely by DFT, which in a few left the potential's cell as it was.", "In our tests the cohesive energies of Th to Cm missed by up to 1 eV per atom.", "The density takes Pu's mass number as 244.", "A label such as O1 counts that element's sites, in the structure's order.", "A partly filled 5f shell has several states in r²SCAN, and a calculation can end in one that is up to 0.1 eV per atom above the lowest, with another gap and another ranking of the magnetic orders.", "The moments on plutonium are the spins alone, without the orbital moment, which opposes the spin and is usually as large or larger. The real moments on plutonium, and their order, may be quite different, or they may vanish.", "Plutonium has no stable isotope, so this crystal is radioactive.", "Its gap is called direct or indirect in the zone of the magnetic cell, which is twice as large as the crystal's primitive cell and folds its bands. r²SCAN puts the filled 5f levels of plutonium too high and the empty ones too low, so the real gap may be much wider than r²SCAN's, as it was by 1.5 to 2 eV in our tests of three dioxides.", "r²SCAN can choose the wrong magnetic order, or give one to a crystal that really has none."], "structure": {"cell": {"a": 6.063, "b": 8.592, "c": 6.074}, "sites": [["Sr", "4e", 0, 0.25, 0.4763], ["Pu", "4a", 0, 0, 0], ["O", "4e", 0, 0.25, 0.8915], ["O", "8g", 0.25, 0.066, 0.25]], "relaxed_in": "r²SCAN", "before_relaxation": {"source": "a calculated one from the Alexandria database", "space_group": "Imma", "cell": {"a": 6.091, "b": 8.557, "c": 6.089}, "sites": [["Sr", "4e", 0, 0.25, 0.4796], ["Pu", "4a", 0, 0, 0], ["O", "4e", 0, 0.25, 0.8923], ["O", "8g", 0.25, 0.062, 0.25]]}}, "values": {"formation_energy_eV_per_atom": -3.323, "energy_above_hull_meV_per_atom": 42, "cohesive_energy_eV_per_atom": 6.03, "band_gap_eV": 0.93, "gap_is_direct": true, "least_direct_gap_eV": 0.93, "density_g_per_cm3": 7.97, "volume_Å3_per_atom": 15.82, "magnetic_order": "antiferromagnetic", "kind_of_order_is_decided_in_this_method": true, "net_moment_μB_per_formula_unit": 0.0, "formation_energy_with_spin_orbit_eV_per_atom": -3.354, "band_gap_with_spin_orbit_eV": 0.88, "dimensions_of_bonding": 3, "is_polar": false, "nearest_neighbours_Å": {"Pu–O": 2.22, "Sr–O": 2.52}, "neighbours": {"Sr": "7 O (1 at 2.52, 4 at 2.59 and 2 at 3.14 Å) [5 more O at 3.53 to 3.55 Å]", "Pu": "6 O (4 at 2.22 and 2 at 2.25 Å) [PuO₆ octahedron, angles 86 to 94°]", "O1": "2 Pu at 2.25 Å (146° apart) and 3 Sr (1 at 2.52 and 2 at 3.14 Å)", "O2": "2 Pu at 2.22 Å (150° apart) and 2 Sr at 2.59 Å"}, "shortest_distances_of_other_pairs_Å": {"Sr–Pu": 3.6}, "lowest_mixture_of_other_formulas": [{"formula": "Sr2PuO4", "space_group": "Pbam", "share_of_atoms": 0.7, "formation_energy_eV_per_atom": -3.273, "structure_is_by_analogy": true}, {"formula": "PuO2", "space_group": "Fm-3m", "share_of_atoms": 0.3, "formation_energy_eV_per_atom": -3.581, "structure_is_from": "the Materials Project"}], "energy_above_that_mixture_meV_per_atom": 42}, "notes_on_the_results": {"notes": ["Through its 7 O, Sr shares edges with 4 Sr and 6 Pu, and corners with 2 Sr and 2 Pu. Through its 6 O, Pu shares edges with 6 Sr, and corners with 2 Sr and 6 Pu (Pu–O–Pu 146 to 150°).", "The formation energy is relative to fcc Sr (ferromagnetic in r²SCAN, unlike the real metal; the moments lower that metal by about 8 meV per Sr atom), distorted δ-Pu (not its usual form, antiferromagnetic in r²SCAN, unlike the real metal) and O₂ molecules.", "Another structure of this formula, one built by analogy in space group Pnma, lies 20 meV per atom below the crystal. That structure has a formation energy of −3.343 eV per atom and 15.7 Å³ per atom, and is listed with 20 atoms in its primitive cell. On its own mesh of k-points, that structure's gap is 0.8 eV in r²SCAN (a full calculation may find another magnetic order, and a gap that differs by about 1 eV)."]}, "run_times": {"relaxation_and_ground_state": ["The learned potential PET-OMat, first guess at the structure, which DFT may not use (10 atoms): 10 s on 4 vCPUs (AMD EPYC).", "r²SCAN single point, 8 runs (spin-polarised): from 48 s (10 atoms, 5×5×5 k-mesh, light settings) to 2.2 min (20 atoms, 64 k-points, light settings) on 4 vCPUs (Intel Xeon), summing to 14 min.", "r²SCAN single point, 6 runs (spin-polarised): from 47 s (40 atoms, 32 k-points, light settings) to 3.1 min (20 atoms, 64 k-points, light settings) on 16 vCPUs (Intel Xeon), summing to 8.7 min.", "r²SCAN relaxation, 2 runs (spin-polarised, 6 steps): 56 s (10 atoms, 5×5×5 k-mesh) and 1.9 min (20 atoms, 72 k-points) on 16 vCPUs (Intel Xeon).", "r²SCAN single point with band energies, 3 runs (20 atoms, spin-polarised): from 27 s (36 k-points, bands at 11 k-points) to 84 s (108 k-points, bands at 102 k-points) on 16 vCPUs (Intel Xeon), summing to 2.8 min.", "r²SCAN+SOC single point with band energies (20 atoms, 36 k-points, bands at 11 k-points): 4.2 min on 16 vCPUs (Intel Xeon).", "Together these used 5.9 vCPU-hours."]}}